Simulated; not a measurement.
{"formula": "As2Te3", "space_group": "C2/m", "property": "a dopant's or impurity's charge states, levels and formation energy", "of": {"defect": "Pt on As's site", "site": ["As", "4i", 0.2951, 0, 0.8586]}, "series": ["Guests on As's site in As2Te3 (C2/m)", "Pt on As's site in different crystals"], "results": {"r²SCAN+rVV10": {"method": {"name": "r²SCAN+rVV10 supercell at one k-point, searched from several starting structures in PBEsol, corrected for its size, and set against HSE06's band edges, with the energies of the states that are stable or nearly so from a larger supercell of 100 atoms at four k-points", "program": "VASP 6.6.1 for the supercells and the alignment of the band edges, and our DFT code for the host's permittivities, gap in HSE06 and competing phases, with our own scripts for the search, the relaxations and the size correction", "known_error": "As it's run here, against 33 measured levels of 4d and 5d metals on a site (21 in Si or Ge), this method was 0.18 eV off on average, or 14% of the gap (35% at worst), and mostly too high, where guessing mid-gap is 26% off. Any that it didn't find in the gap (5) count as at its edge. That passed our mark. For impurities of all sorts it missed our pass mark in Ge, since it lacked over a fifth of the levels and it often mistook the change from one guest to another: 29 levels were 24% of the gap off on average, and mostly too high. The tests of the method as it's run here weren't blind: the calculation, and our rules for which values count, were refined after results on those cases had been seen, though nothing was fitted to them. Formation energies were checked only for 8 interstitial 3d metals in Si, and were 0.43 eV (16%) from measured ones on average, and mostly too low.", "formation_energies": "They are VASP's, all raised by 0.03 eV, which is our DFT code's difference from it on single points at a charge of +1, each with its own elements. That is because VASP's PAW files here are lighter."}, "values": {"host_band_gap_in_HSE06_eV": 0.76, "stable_charges": [1], "further_charges_may_be_stable": true, "transition_levels": [], "formation_energy_with_fermi_level_at_valence_band_top_eV": {"+1": 0.52}, "formation_energy_with_fermi_level_in_mid_gap_eV": 0.9, "growth_for_these_energies": {"favours_the_defect": "most", "chemical_potentials_from_elements_at_0_K_eV": {"Pt": -1.77, "As": -0.02}, "in_equilibrium_with": ["elemental Te", "solid PtAs₂ from the Materials Project"]}}, "bader_charges": {"method": "Bader's partition of r²SCAN+rVV10's density in our DFT code, on VASP's structures and spins, in units of e. They are usually much smaller than formal charges.", "by_the_cell's_charge": {"+1": {"guest": -0.35, "atom_that_it_replaces": 0.23, "nearest_neighbours": [{"element": "Te", "count": 6, "mean_charge": 0.03, "in_the_perfect_crystal": -0.12}]}, "−1": {"guest": -0.38, "atom_that_it_replaces": 0.23, "nearest_neighbours": [{"element": "Te", "count": 6, "mean_charge": -0.04, "in_the_perfect_crystal": -0.12}]}}}, "second_code": {"method": "Our DFT code repeated the stable states in r²SCAN+rVV10 as single points on VASP's structures and spins, with its own PAW files and its own energies of the elements. It then searched each for a lower electronic state, with the spin free and the atoms held. The structures, the band edges, any change in a larger supercell and any hydrogen-like estimate are taken from the first calculation, so those aren't checked.", "formation_energy_from_the_elements_in_mid_gap": {"VASP_eV": -0.89, "dft_eV": -0.86, "difference_as_percent": 3.4}, "search_by_charge": {"+1": "It found no state more than 0.05 eV lower.", "−1": "It found no state more than 0.05 eV lower."}}}, "HSE06": {"method": {"name": "HSE06 supercell at one k-point, with the atoms relaxed from where r²SCAN+rVV10 left them after a search in PBEsol, and corrected for its size, with r²SCAN+rVV10's changes of energy in a larger supercell of 100 atoms at four k-points", "program": "Our DFT code, after the semilocal runs in VASP 6.6.1, with our own scripts for the search, the relaxations and the size correction", "known_error": "As it's run here, against 33 measured levels of 4d and 5d metals on a site (21 in Si or Ge), this method was 0.12 eV off on average, or 10% of the gap (32% at worst), and mostly too high, where guessing mid-gap is 26% off. Any that it didn't find in the gap (6) count as at its edge. That passed our mark. For impurities of all sorts it missed our pass mark in Ge, since it lacked over a fifth of the levels and it often mistook the change from one guest to another: 30 levels were 24% of the gap off on average, and mostly too high. The tests of the method as it's run here weren't blind: the calculation, and our rules for which values count, were refined after results on those cases had been seen, though nothing was fitted to them."}, "values": {"host_band_gap_eV": 0.73, "stable_charges": null, "transition_levels": [{"charges": "+1/-1", "above_valence_band_eV": null, "below_conduction_band_eV": null}]}, "second_code": {"method": "For a random sample, VASP repeated this study in HSE06 with its own PAW files, from the same structures of r²SCAN's, which it relaxed. It shares the host's gap, the step from the supercell's k-point to the valence-band top, the permittivity and r²SCAN's changes in a larger supercell. It tried only the spins that r²SCAN had, and made no search for a lower state.", "no_value": "Its levels aren't settled, since not every run finished soundly."}}, "DD-RSH-CAM": {"method": {"name": "DD-RSH-CAM supercell at one k-point, with the atoms relaxed from where r²SCAN+rVV10 left them after a search in PBEsol, and corrected for its size, with r²SCAN+rVV10's changes of energy in a larger supercell of 100 atoms at four k-points", "program": "Our DFT code, after the semilocal runs in VASP 6.6.1, with our own scripts for the search, the relaxations and the size correction", "known_error": "As it's run here, against 31 measured levels of 4d and 5d metals on a site (21 in Si or Ge), this method was 0.17 eV off on average, or 13% of the gap (32% at worst), and mostly too high, where guessing mid-gap is 25% off. Any that it didn't find in the gap (6) count as at its edge. That passed our mark. It gave no value for 2 more. For impurities of all sorts it missed our pass mark in Ge, since it lacked over a fifth of the levels and it often mistook the change from one guest to another: 30 levels were 23% of the gap off on average, and mostly too high. The tests of the method as it's run here weren't blind: the calculation, and our rules for which values count, were refined after results on those cases had been seen, though nothing was fitted to them."}, "values": {"stable_charges": null, "transition_levels": null}, "second_code": {"method": "For a random sample, VASP repeated this study in DD-RSH-CAM with its own PAW files, from the same structures of r²SCAN's, which it relaxed. It shares the host's gap, the step from the supercell's k-point to the valence-band top, the permittivity and r²SCAN's changes in a larger supercell. It tried only the spins that r²SCAN had, and made no search for a lower state.", "no_value": "Its levels aren't settled, since not every run finished soundly."}}}, "formation_energy_from_the_elements_in_mid_gap": {"about": "The guest comes from its element at 0 K, and any atom that it replaces returns to its own, so no compound limits their chemical potentials. The Fermi level is in the middle of HSE06's gap, and each method has its own lowest charge there. The elements have r²SCAN's structures and magnetic orders in each method, but for weak moments and moves worth under 0.05 eV, and any change that r²SCAN found in a larger supercell is added in each. Unless it's noted otherwise, the r²SCAN and rev-vdW-DF2 values are VASP's, shifted by our DFT code's difference from it on single points in r²SCAN. The HSE06 value comes from the same code and supercells as its levels, with no dispersion forces. The rev-vdW-DF2 value comes from single points in VASP on r²SCAN's structures and spins, at each charge within 0.5 eV of the lowest in r²SCAN. HSE06's and rev-vdW-DF2's formation energies haven't been checked against measurements.", "r²SCAN+rVV10": {"program": "VASP, shifted towards our DFT code", "charge": 1, "energy_eV": -0.86}, "HSE06": {"no_value": "It isn't settled in this method."}, "rev-vdW-DF2": {"program": "VASP, shifted towards our DFT code", "charge": 1, "energy_eV": -0.66}, "agreement": {"on_the_sign": "they agree", "spread_eV": 0.2, "spread_as_percent_of_the_mean_size": 26}}, "explaining_quantities": {"about": "These are for the first supercell, and the charges that came out stable, except those whose energy is only an estimate. Each functional relaxes from the last one's structure, and stops once it's predicted to gain under 8 meV more (16 in r²SCAN, after its first step), so distances may be a few hundredths of an Å off its own minimum, or still the last one's. One k-point can split bonds that should be equal, by as much as 6% for a soft centre in a narrow gap, and so a splitting of that size doesn't show a real distortion. A guest's move off its site may be false too. Orbitals are Kohn–Sham ones at the supercell's one k-point, which misses the band edges, and count from that functional's own valence-band top with no correction for the cell's charge, so they aren't transition levels. The nearest atoms needn't all be bonded.", "host_band_edges_on_r²SCAN+rVV10's_structure_with_the_mean_potentials_aligned": {"r²SCAN+rVV10": {"valence_band_top_eV": 0.0, "conduction_band_bottom_eV": 0.52}, "HSE06": {"valence_band_top_eV": -0.15, "conduction_band_bottom_eV": 0.61}}, "host_static_permittivity_in_r²SCAN_principal_values": [21.2, 119.8, 139.8], "r²SCAN+rVV10": {"moments_and_shares": "within VASP's atomic spheres", "nearest_atoms_of_the_replaced_atom_Å": {"Te": [2.73, 2.83, 2.83, 2.92, 2.92, 3.0]}, "by_charge": {"+1": {"nearest_atoms_Å": {"Te": [2.67, 2.73, 2.73, 2.75, 2.75]}, "guest_off_its_site_Å": 0.13, "largest_move_of_a_host_atom_Å": 0.4, "the_cell's_moment_μB": 0, "highest_filled_orbital": {"eV": -0.14, "percent_on_the_guest": 2}, "lowest_empty_orbital": {"eV": 0.65, "percent_on_the_guest": 6}}, "-1": {"is_settled": false, "nearest_atoms_Å": {"Te": [2.7, 2.71, 2.72, 2.74, 2.75]}, "guest_off_its_site_Å": 0.19, "largest_move_of_a_host_atom_Å": 0.5, "the_cell's_moment_μB": 0, "highest_filled_orbital": {"eV": 0.11, "percent_on_the_guest": 5}, "lowest_empty_orbital": {"eV": 0.73, "percent_on_the_guest": 5}}}}, "HSE06": {"moments_and_shares": "Hirshfeld's and Voronoi's, in our DFT code", "nearest_atoms_of_the_replaced_atom_Å": {"Te": [2.7, 2.82, 2.82, 2.91, 2.92, 2.99]}, "by_charge": {"+1": {"is_settled": false, "nearest_atoms_Å": {"Te": [2.72, 2.72, 2.73, 2.73]}, "guest_off_its_site_Å": 0.16, "largest_move_of_a_host_atom_Å": 0.43, "the_cell's_moment_μB": 0, "highest_filled_orbital": {"eV": -0.17, "percent_on_the_guest": 1}, "lowest_empty_orbital": {"eV": 0.97, "percent_on_the_guest": 2}}, "-1": {"is_settled": false, "nearest_atoms_Å": {"Te": [2.67, 2.85, 3.27]}, "guest_off_its_site_Å": 0.18, "largest_move_of_a_host_atom_Å": 0.56, "the_cell's_moment_μB": 0, "highest_filled_orbital": {"eV": 0.3, "percent_on_the_guest": 15}, "lowest_empty_orbital": {"eV": 1.03, "percent_on_the_guest": 3}}}}}, "structure": {"host": {"relaxed_in": "r²SCAN+rVV10", "relaxed_by": "our DFT code", "cell": {"a": 14.613, "b": 4.022, "c": 9.989, "beta": 94.73}, "sites": [["As", "4i", 0.1175, 0, 0.4386], ["As", "4i", 0.2951, 0, 0.8586], ["Te", "4i", 0.1283, 0, 0.9679], ["Te", "4i", 0.2785, 0, 0.3361], ["Te", "4i", 0.4653, 0, 0.7121]], "starting_structure": "a measured one from the Crystallography Open Database"}, "defect_in_r²SCAN+rVV10": {"supercell_vectors_Å": [[-0.856, 0.0, 9.952], [7.307, -10.054, 0.024], [7.307, 10.054, 0.024]], "the_16_nearest_atoms_from_the_guest_by_charge_Å": {"+1": [["Te", 2.31, 0.0, -1.32], ["Te", -2.39, 0.0, 1.18], ["Te", -0.82, 1.91, -1.77], ["Te", -0.82, -1.91, -1.77], ["Te", 0.9, -1.89, 1.78], ["Te", 0.9, 1.89, 1.78], ["As", -1.59, -2.01, 2.96], ["As", -1.59, 2.01, 2.96], ["As", 1.58, -2.15, -2.88], ["As", 1.58, 2.15, -2.88], ["As", 0.01, -4.07, 0.13], ["As", 0.01, 4.08, 0.13], ["As", -2.47, 0.0, -4.23], ["Te", -2.52, 4.03, 1.17], ["Te", -2.53, -4.04, 1.17], ["Te", 2.69, -4.0, -1.25]], "-1, not settled": [["Te", -2.39, 0.02, 1.21], ["Te", 2.37, 0.01, -1.29], ["Te", -1.1, 1.93, -1.55], ["Te", 0.89, 1.91, 1.72], ["Te", -0.88, -1.87, -1.79], ["Te", 0.87, -1.91, 1.77], ["As", -1.63, -1.97, 2.93], ["As", -1.58, 2.03, 3.0], ["As", -0.14, 3.95, 0.06], ["As", 1.45, -2.25, -2.98], ["As", 1.95, 2.08, -2.89], ["As", -0.15, -4.1, 0.22], ["As", -2.29, 0.04, -4.1], ["Te", -2.63, -3.94, 1.26], ["Te", -2.61, 4.03, 1.22], ["Te", -0.69, 0.07, 4.92]]}}}, "notes": {"on all the methods": ["Charges from +3 to −1 were calculated, in a supercell of 50 atoms whose images lie 10.0 Å apart. There, at one mean-value k-point, away from Γ, VASP relaxed 81 defect structures with PBEsol, and then, with r²SCAN+rVV10, the best at each charge that the defect held. A relaxation stops, often at its first step in the second functional, once it is predicted to gain under 4 meV more in the first or 8 meV in the second (16 after its first step), and that gain is counted. One that runs out of steps may have up to 50 meV left. The size correction (after Kumagai and Oba) uses a static permittivity of 21 to 140 by axis. Of the structures in PBEsol, 24 began from random distortions on the reported site, at charges of +1 and −1, and two of these came to no usable end. Where PBEsol left other forms near the best there, the lowest few were relaxed in r²SCAN+rVV10 too. That stage found no clearly lower state that is counted. Since the first supercell's size can decide between close structures, five more of them, at charges of +1 and −1, were relaxed in r²SCAN+rVV10 in a larger one too. No clearly lower state came of that. Each of two sites of As had its own search through the charges. The numbers here are for the site As2, on which the defect costs least in r²SCAN+rVV10, to within 0.05 eV, at a charge of −1.", "An element's sites are numbered in the order in which the structure lists them.", "Every value leaves out spin–orbit coupling, which in r²SCAN+rVV10 narrows the host's gap by 0.14 eV (26%). It is strong in the 5d shell of Pt, so any level or spin that involves that shell is less sure.", "The host was relaxed with its symmetry kept. On a coarser k-mesh that both codes took, VASP's gap with the supercell's PAW files differs from our DFT code's in HSE06 by −0.042 eV (−5.5%), and in DD-RSH-CAM by −0.019 eV (−3.1%). The conduction-band bottom is set by our DFT code's gap, so depths below it from VASP's cells would change by as much against VASP's own.", "DD-RSH-CAM's share of exact exchange comes from the electronic permittivity in r²SCAN, and wasn't made self-consistent. Fitted to the screening in the random-phase approximation on r²SCAN's bands, its inverse range is 1.20 Å⁻¹.", "The search can still miss a lower structure. In 91 settled defects of a random sample, twelve further random starting structures at each charge that they held lowered the least energy at some Fermi level by over 0.1 eV in 11, in r²SCAN's first supercell. The median of those falls was 0.4 eV (17% of the gap), and the largest 1.9 eV. Counting unstable charges too, 27 of 424 states fell by over 0.1 eV. This record's values include no such further random structures.", "To scale any error here, 0.1 eV is 13% of this crystal's gap in HSE06. The tests and other runs of ours that the methods' notes cite mostly used earlier builds of the programs."], "on r²SCAN+rVV10": ["Aligned by the mean electrostatic potential, HSE06's valence-band top lies 0.15 eV below r²SCAN+rVV10's, and its conduction-band bottom 0.09 eV above r²SCAN+rVV10's, whose gap is 0.52 eV with the supercell's settings. Unless it is said below, a deep level stays put while those edges move, so its depth changes by that edge's shift.", "With r²SCAN+rVV10, VASP also relaxed the states that are stable or nearly so in a larger supercell, of 100 atoms whose images lie 14.6 Å apart, and corrected them likewise. That changed their energies by +0.20 eV at +1 and +0.18 eV at −1. In that cell they and the perfect crystal were last relaxed with four k-points in place of one, which by itself changed their energies by up to 0.05 eV. The results include those changes, while the structures are the first cell's. Any other charge takes the change of the nearest one that was repeated. Counting from the valence-band top, the first cell alone gave (+1/−1) at 0.72 eV. Not all of that is settled. A still larger cell might move the formation energy by up to as much again, either way.", "Where Pt has a partly filled d or f shell, its levels are less sure, since r²SCAN misplaces such a shell.", "The levels on the other site are only for information, and are from r²SCAN+rVV10's energies in the first supercell, counted from HSE06's valence-band top. On As1 it costs 0.86 eV more in mid-gap, and has (+1/−1) at 0.41 eV.", "At a charge of −1, but for the move of the conduction-band bottom to HSE06's, electrons are bound hardly more deeply than in the perfect crystal, if at all, and may lie on the host. So that charge isn't counted. Whether a charge more negative than +1 is stable isn't known, since that turns on an energy that this method can't give.", "These numbers aren't settled, and are only for information. With the Fermi level at the valence-band top, the formation energy came out at 1.95 eV at a charge of −1. Counted from the valence-band top, the runs put the level (+1/−1) at 0.71 eV.", "The chemical potentials rest on energies at 0 K in r²SCAN+rVV10, by our DFT code, of the elements, the host and any competing phases, each relaxed within its symmetry and searched for lower magnetic states in small cells. Those phases were picked from lists of known and predicted crystals by earlier calculations and learned potentials' estimates, so one may have been missed. Unmeasured cells that seem to be only the host with a little of the guest weren't counted.", "Only the nearest neighbours are listed, so longer bonds may be left out."], "on HSE06": ["Our DFT code then relaxed the perfect cell and three of the defect's structures in HSE06, on the same lattice but without dispersion forces. The perfect cell's atoms moved by up to 0.03 Å, which gained 0.08 eV, and the defect's structures were given the same moves beforehand. The valence-band top and the gap of 0.73 eV are HSE06's by our DFT code for the crystal's own cell, whose atoms were relaxed likewise, but on a k-mesh and with its symmetry kept. That narrowed the gap by 0.03 eV.", "The study in r²SCAN has these doubts. At a charge of −1, but for the move of the conduction-band bottom to HSE06's, electrons are bound hardly more deeply than in the perfect crystal, if at all, and may lie on the host. So that charge isn't counted. Whether a charge more negative than +1 is stable isn't known, since that turns on an energy that this method can't give. The hybrid started only from its structures, so a level beside a charge of −1 isn't settled here either.", "At each structure's end our DFT code searched for a lower electronic state, with the net spin free. The atoms were held in that search, so it can miss a state that is lower only once they have moved. At a charge of −1 the state that counts is that search's, with no net spin, and lies 0.28 eV below the state with two unpaired electrons from which the search began, which is part of its gain on relaxing.", "With r²SCAN+rVV10, VASP also relaxed the states that are stable or nearly so in a larger supercell, of 100 atoms whose images lie 14.6 Å apart, and corrected them likewise. That changed their energies by +0.20 eV at +1 and +0.18 eV at −1. In that cell they and the perfect crystal were last relaxed with four k-points in place of one, which by itself changed their energies by up to 0.05 eV. HSE06 wasn't run in that cell, and its energies at those charges are given the same changes. Any other charge takes the change of the nearest one that was repeated.", "As the Fermi level rises through the gap, the defect's charge seems to go from +1 to −1. (+1/−1) isn't settled, and came out 0.65 eV above the valence-band top and 0.08 eV below the conduction-band bottom. It takes more than one electron at once, but there the charge 0 lies 0.08 eV higher by a hydrogen-like estimate, so near that a negative U isn't shown.", "Counting from the valence-band top, the study from r²SCAN+rVV10's energies, in HSE06's gap of 0.76 eV on r²SCAN's structure, has (+1/−1) at 0.71 eV. Not all of that study's levels are settled.", "The defect's own relaxation in HSE06 gained 0.03 eV at +1 and 0.32 eV at −1.", "Where Pt has a partly filled d or f shell, its levels are less sure, since its starting structures and spins come from semilocal functionals, and a hybrid too can misplace such a shell.", "The levels on the other site are only for information, and are from r²SCAN+rVV10's energies in the first supercell, counted from HSE06's valence-band top. On As1 it costs 0.86 eV more in mid-gap, and has (+1/−1) at 0.41 eV.", "Only the nearest neighbours are listed, so longer bonds may be left out."], "on DD-RSH-CAM": ["Our DFT code then relaxed the perfect cell and three of the defect's structures in DD-RSH-CAM, on the same lattice but without dispersion forces. The perfect cell's atoms moved by up to 0.02 Å, which gained 0.01 eV, and the defect's structures were given the same moves beforehand. The valence-band top and the gap of 0.60 eV are DD-RSH-CAM's by our DFT code for the crystal's own cell, whose atoms were relaxed likewise, but on a k-mesh and with its symmetry kept. That hardly changed the gap. DD-RSH-CAM's share of exact exchange falls from 100% at short range to 3% at long range, which is the inverse of the crystal's electronic permittivity, and is half way between at 0.4 Å.", "At each structure's end our DFT code searched for a lower electronic state, with the net spin free. The atoms were held in that search, so it can miss a state that is lower only once they have moved. At a charge of −1 the state that counts is that search's, with no net spin, and lies 0.24 eV below the state with two unpaired electrons from which the search began, which is part of its gain on relaxing.", "With r²SCAN+rVV10, VASP also relaxed the states that are stable or nearly so in a larger supercell, of 100 atoms whose images lie 14.6 Å apart, and corrected them likewise. That changed their energies by +0.20 eV at +1 and +0.18 eV at −1. In that cell they and the perfect crystal were last relaxed with four k-points in place of one, which by itself changed their energies by up to 0.05 eV. DD-RSH-CAM wasn't run in that cell, and its energies at those charges are given the same changes. Any other charge takes the change of the nearest one that was repeated.", "Its levels in DD-RSH-CAM aren't settled, since not every run finished soundly.", "Counting from the valence-band top, the study from r²SCAN+rVV10's energies, in HSE06's gap of 0.8 eV, has (+1/−1) at 0.71 eV. That puts (+1/−1) 0.05 eV below HSE06's conduction-band bottom. Not all of that study's levels are settled.", "These further numbers aren't settled. Another state at a charge of −1 isn't counted, since in the hybrid even the atoms far from the defect moved a long way. If it is counted, then by DD-RSH-CAM's own states, at +1 and −1, (+1/−1) lies 0.07 eV below the conduction-band bottom, and the uncounted state at a charge of −1 misses being stable by 0.14 eV. The energy of so spread an electron depends on the cell. At its one k-point, the perfect crystal's lowest empty level lies 0.14 eV above the conduction-band bottom, and the electron gains up to 0.06 eV by exchange with itself."]}, "run_times": ["HSE06 single point, with a search for lower states, in our DFT code (50 atoms): 313 s on 8 vCPUs (AMD EPYC).", "HSE06 relaxation, with a search for lower states, in our DFT code, 5 runs (50 atoms): 403 to 6,245 s each on 8 vCPUs (Intel Xeon).", "HSE06 band edges of the host in our DFT code, 2 runs (10 atoms): 56 to 106 s each on 16 vCPUs (Intel Xeon).", "HSE06 relaxation of the host's own cell in our DFT code (10 atoms): 131 s on 8 vCPUs (Intel Xeon).", "DD-RSH-CAM single point, with a search for lower states, in our DFT code (50 atoms): 713 s on 8 vCPUs (Intel Xeon).", "DD-RSH-CAM relaxation, with a search for lower states, in our DFT code, 4 runs (50 atoms): 616 to 3,998 s each on 8 vCPUs (Intel Xeon).", "DD-RSH-CAM band edges of the host in our DFT code, 2 runs (10 atoms): 115 to 121 s each on 16 vCPUs (Intel Xeon).", "DD-RSH-CAM relaxation of the host's own cell in our DFT code (10 atoms): 118 s on 8 vCPUs (Intel Xeon).", "HSE06 single point of a reference in our DFT code, 2 runs (1 to 2 atoms): 9 to 73 s each on 8 vCPUs (AMD EPYC, Intel Xeon).", "r²SCAN+rVV10 single point, with a search for lower states, in our DFT code, 3 runs (50 atoms): 110 to 133 s each on 8 vCPUs (AMD EPYC, Intel Xeon).", "r²SCAN+rVV10 single point of a reference in our DFT code, 2 runs (1 to 2 atoms): 4 to 6 s each on 8 vCPUs (AMD EPYC)."]}